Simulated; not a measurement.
{"formula": "C4H3BrClN3", "space_group": "P2_1/c", "property": "relaxed structure and formation energy", "method": {"name": "r²SCAN+rVV10", "program": "dft", "known_error": "On molecular and organic crystals with hydrogen in our tests, none with a Hubbard U, it put 14 formation energies 0.1 eV per atom below their measured enthalpies, and made volumes 5% too small, on average. Its competing phases and elements may have used any of our builds. Put on one zero, their energies agreed within 0.13 meV per atom in nine of ten, but about one magnetic run in fifty ended in another state."}, "notes": ["The hull is built from a list of measured and predicted phases of these elements, in the same method. Most of those were relaxed by a learned potential and then loosely by DFT, which in a few left the potential's cell as it was.", "The formation energy leaves out zero-point energy, which matters with so much hydrogen, and in our tests those of compounds rich in N–H bonds lay 0.06 to 0.19 eV per atom below their measured enthalpies.", "The cohesive energy is relative to free atoms, and not to free molecules.", "An organic compound can lie far above the hull and still keep, since its bonds change only over high barriers.", "The groups are judged by their atoms' distances, and leave out bonds to metals.", "A label such as C1 counts that element's sites, in the structure's order.", "The formation energy is relative to graphite, H₂ molecules, N₂ molecules, solid Br₂ and Cl₂ molecules.", "Our list of phases has no other structure of this formula, so none was compared.", "In a crystal of molecules, the gap in r²SCAN+rVV10 was typically 35 to 45% narrower than by G₀W₀ in our tests."], "values": {"formation_energy_eV_per_atom": -0.07, "energy_above_hull_meV_per_atom": 211, "cohesive_energy_eV_per_atom": 4.66, "band_gap_eV": 3.31, "gap_is_direct": false, "least_direct_gap_eV": 3.44, "density_g_per_cm3": 2.24, "volume_Å3_per_atom": 12.9, "magnetic_order": "none", "covalent_groups_of_non_metals_per_formula_unit": {"C4H3BrClN3": 1}, "dimensions_of_bonding": 0, "is_polar": false, "nearest_neighbours_Å": {"H–N": 1.02, "C–H": 1.08, "C–N": 1.31, "C–C": 1.37, "C–Cl": 1.75, "C–Br": 1.88}, "neighbours": {"C1": "1 H at 1.08 Å, 1 N at 1.35 Å and 1 C at 1.37 Å (N–C–C 123°)", "C2": "2 C at 1.37 and 1.42 Å (119° apart) and 1 Br at 1.88 Å", "C3": "2 N at 1.33 and 1.36 Å and 1 C at 1.42 Å", "C4": "2 N at 1.31 and 1.32 Å (130° apart) and 1 Cl at 1.75 Å", "H1": "1 C at 1.08 Å", "H2 and H3": "1 N at 1.02 Å, facing 1 N at 2.02 to 2.06 Å (N–H···N 153 to 173°)", "N1 and N3": "2 C at 1.31 to 1.36 Å (114 to 117° apart)", "N2": "2 H at 1.02 Å (119° apart) and 1 C at 1.33 Å", "Br": "1 C at 1.88 Å", "Cl": "1 C at 1.75 Å"}, "lowest_mixture_of_other_formulas": [{"formula": "NH4Cl", "space_group": "P-43m", "share_of_atoms": 0.375, "formation_energy_eV_per_atom": -0.706, "structure_is_from": "the Materials Project"}, {"formula": "C", "share_of_atoms": 0.326}, {"formula": "N2", "space_group": "P4_2/mnm", "share_of_atoms": 0.188, "formation_energy_eV_per_atom": -0.047, "structure_is_from": "the Materials Project"}, {"formula": "Br2", "share_of_atoms": 0.083}, {"formula": "C2Cl6", "space_group": "Pnma", "share_of_atoms": 0.028, "formation_energy_eV_per_atom": -0.301, "structure_is_from": "the Materials Project"}], "energy_above_that_mixture_meV_per_atom": 211}, "measured": ["Measured at an unlisted temperature: a = 6.030 Å, b = 8.154 Å, c = 13.416 Å and β = 90.49° (Kumar et al., Acta Crystallographica E, 2013; COD 2237621). The relaxed volume is 6.1% smaller. In the measured cell, the relaxed fractional coordinates put every atom but H within 0.14 Å of its measured place, and every H within 0.30 Å. A measured place of H is often rough, above all where it was found with X-rays, which hardly see H and put it too near the atom that it is bonded to.", "Measured: volume 13.74 Å³/atom (293 K, diffraction)."], "structure": {"cell": {"a": 6.004, "b": 7.768, "c": 13.279, "beta": 90.47}, "sites": [["C", "4e", 0.0143, 0.2409, 0.1795], ["C", "4e", 0.0143, 0.7437, 0.9225], ["C", "4e", 0.2075, 0.6588, 0.9596], ["C", "4e", 0.3082, 0.6221, 0.7962], ["H", "4e", 0.1619, 0.1802, 0.2106], ["H", "4e", 0.1672, 0.6964, 0.1119], ["H", "4e", 0.392, 0.5666, 0.0754], ["N", "4e", 0.136, 0.6992, 0.7539], ["N", "4e", 0.2526, 0.6352, 0.0565], ["N", "4e", 0.3536, 0.5953, 0.8918], ["Br", "4e", 0.2037, 0.1778, 0.9875], ["Cl", "4e", 0.4904, 0.0433, 0.7863]], "relaxed_in": "r²SCAN+rVV10", "before_relaxation": {"source": "a measured one from the Crystallography Open Database", "space_group": "P2_1/c", "cell": {"a": 6.03, "b": 8.154, "c": 13.416, "beta": 90.49}, "sites": [["C", "4e", 0.005, 0.2317, 0.172], ["C", "4e", 0.0198, 0.7456, 0.9274], ["C", "4e", 0.2079, 0.6583, 0.962], ["C", "4e", 0.3066, 0.6306, 0.8008], ["H", "4e", 0.1288, 0.1744, 0.1947], ["H", "4e", 0.183, 0.671, 0.099], ["H", "4e", 0.375, 0.572, 0.075], ["N", "4e", 0.1412, 0.712, 0.7599], ["N", "4e", 0.2502, 0.6279, 0.0577], ["N", "4e", 0.3511, 0.5975, 0.8948], ["Br", "4e", 0.1935, 0.1797, 0.9822], ["Cl", "4e", 0.4994, 0.0525, 0.7825]]}}, "notes_on_the_results": {"notes": ["DFT reaches this structure both by itself and after a learned potential has taken the relaxation's first steps. No distortion of lower symmetry was looked for, except any that an order of spins or orbitals brings, so the crystal may be unstable against one.", "Its volume ends 6% smaller than in the measured structure from which it began. The calculation leaves out thermal and zero-point expansion.", "The strongest bonds, judged by their lengths, form separate C₄H₃N₃BrCl groups, and the shortest contact between those is H–N at 2.02 Å. Between atoms other than H it is N–N at 3.01 Å.", "The relaxed crystal is itself among the listed phases, and the Materials Project or the COD lists a sample in its space group.", "No moments survive from a start with parallel spins.", "The band gap is indirect, from Γ to a point near k = (0.5, 0.25, 0). The least direct gap lies at a point near k = (0.42, 0, 0.42). Here k is in the reciprocal axes of the conventional cell."]}, "run_times": {"relaxation_and_ground_state": ["The learned potential PET-MAD, first guess at the structure, which DFT may not use (48 atoms): 28 s on 4 vCPUs (AMD EPYC).", "r²SCAN+rVV10 single point, 2 runs (48 atoms, spin-polarised): 12 s (18 k-points) and 13 s (16 k-points) on 16 vCPUs (AMD EPYC).", "r²SCAN+rVV10 relaxation, 4 runs (48 atoms): from 10 s (18 k-points, 2 steps) to 46 s (16 k-points, 15 steps) on 16 vCPUs, summing to 89 s.", "r²SCAN+rVV10 single point with band energies, 3 runs (48 atoms, 18 k-points): from 10 s (bands at 15 k-points) to 19 s (bands at 56 k-points) on 16 vCPUs (AMD EPYC), summing to 42 s.", "Together these used 43 vCPU-minutes."]}}